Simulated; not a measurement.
{"formula": "BaAg6F12", "space_group": "R-3m", "property": "infrared spectrum", "method": {"name": "PBEsol+U (U = 5 eV on Ag), from the harmonic vibrations at Γ and the Born charges", "program": "dft", "known_error": "In our tests of r²SCAN on 200 measured infrared and Raman lines of 41 crystals, half of the frequencies were within 1.6% and nine in ten within 7%, soft ones worst, but no intensity was compared with a measurement; none of those tests was on a magnet or was in PBEsol+U."}, "notes": ["By symmetry, the optical modes are 14Ag + 13Bg, seen in Raman spectra alone; and 12Au + 15Bu, seen in infrared spectra alone.", "Only a few kinds of bond are examined in naming a mode's motion, so it may also stretch others.", "The lines are at their harmonic, transverse frequencies, and a negative one is imaginary. Stability away from Γ wasn't calculated. Intensities are areas, averaged over directions and for a mole of the formula as it's written. A relative one has the largest as 100, and is null where symmetry forbids the line. Brackets give the direction of the field that is absorbed. Only the main shares of the kinetic energy are given.", "The remaining notes are on the crystal's structure and ground state.", "r²SCAN can choose the wrong magnetic order, or give one to a crystal that really has none."], "caution": "Some of these results are doubtful; see the notes after them.", "values": {"infrared_active_lines": 27, "strongest_line_cm-1": null, "as_calculated_for_the_unstable_structure": {"strongest_line_cm-1": null, "its_intensity_km_per_mol": null, "total_intensity_km_per_mol": 10290, "highest_polar_longitudinal_frequency_cm-1": 448, "lines": [{"frequency_cm-1": -295, "symmetry": "Bg", "relative_intensity": null, "raman_active": true, "kinetic_energy": "F 97%", "motion": "stretches Ag–F"}, {"frequency_cm-1": -112, "symmetry": "Au (∥ b)", "relative_intensity": 100, "raman_active": false, "kinetic_energy": "F 75%, Ag 24%", "motion": "stretches Ag–F"}, {"frequency_cm-1": -18, "symmetry": "Bg", "relative_intensity": null, "raman_active": true, "kinetic_energy": "Ag 60%, F 40%"}, {"frequency_cm-1": 60, "symmetry": "Bu (⊥ b)", "relative_intensity": 0, "raman_active": false, "kinetic_energy": "Ag 72%, Ba 17%"}, {"frequency_cm-1": 64, "symmetry": "Bu (⊥ b)", "relative_intensity": 2, "raman_active": false, "kinetic_energy": "Ba 79%"}, {"frequency_cm-1": 64, "symmetry": "Bg", "relative_intensity": null, "raman_active": true, "kinetic_energy": "Ag 90%"}, {"frequency_cm-1": 66, "symmetry": "Ag", "relative_intensity": null, "raman_active": true, "kinetic_energy": "Ag 91%"}, {"frequency_cm-1": 76, "symmetry": "Au (∥ b)", "relative_intensity": 17, "raman_active": false, "kinetic_energy": "Ba 49%, Ag 34%, F 17%"}, {"frequency_cm-1": 81, "symmetry": "Bu (⊥ b)", "relative_intensity": 4, "raman_active": false, "kinetic_energy": "F 42%, Ag 32%, Ba 26%"}, {"frequency_cm-1": 83, "symmetry": "Ag", "relative_intensity": null, "raman_active": true, "kinetic_energy": "Ag 86%"}, {"frequency_cm-1": 83, "symmetry": "Au (∥ b)", "relative_intensity": 2, "raman_active": false, "kinetic_energy": "Ag 68%, F 25%"}, {"frequency_cm-1": 86, "symmetry": "Bg", "relative_intensity": null, "raman_active": true, "kinetic_energy": "F 70%, Ag 30%"}, {"frequency_cm-1": 92, "symmetry": "Ag", "relative_intensity": null, "raman_active": true, "kinetic_energy": "Ag 52%, F 48%"}, {"frequency_cm-1": 94, "symmetry": "Bu (⊥ b)", "relative_intensity": 4, "raman_active": false, "kinetic_energy": "Ag 46%, F 36%, Ba 17%"}, {"frequency_cm-1": 98, "symmetry": "Ag", "relative_intensity": null, "raman_active": true, "kinetic_energy": "Ag 51%, F 49%"}, {"frequency_cm-1": 99, "symmetry": "Bg", "relative_intensity": null, "raman_active": true, "kinetic_energy": "Ag 58%, F 42%"}, {"frequency_cm-1": 102, "symmetry": "Bg", "relative_intensity": null, "raman_active": true, "kinetic_energy": "F 70%, Ag 30%"}, {"frequency_cm-1": 111, "symmetry": "Bg", "relative_intensity": null, "raman_active": true, "kinetic_energy": "F 61%, Ag 39%"}, {"frequency_cm-1": 114, "symmetry": "Ag", "relative_intensity": null, "raman_active": true, "kinetic_energy": "Ag 55%, F 45%"}, {"frequency_cm-1": 123, "symmetry": "Bu (⊥ b)", "relative_intensity": 0, "raman_active": false, "kinetic_energy": "F 87%"}, {"frequency_cm-1": 123, "symmetry": "Au (∥ b)", "relative_intensity": 1, "raman_active": false, "kinetic_energy": "F 66%, Ag 22%"}, {"frequency_cm-1": 125, "symmetry": "Au (∥ b)", "relative_intensity": 0, "raman_active": false, "kinetic_energy": "F 76%, Ag 21%"}, {"frequency_cm-1": 138, "symmetry": "Bu (⊥ b)", "relative_intensity": 0, "raman_active": false, "kinetic_energy": "F 65%, Ag 23%"}, {"frequency_cm-1": 140, "symmetry": "Au (∥ b)", "relative_intensity": 2, "raman_active": false, "kinetic_energy": "Ag 57%, F 33%"}, {"frequency_cm-1": 147, "symmetry": "Bu (⊥ b)", "relative_intensity": 0, "raman_active": false, "kinetic_energy": "Ag 65%, F 33%"}, {"frequency_cm-1": 158, "symmetry": "Bu (⊥ b)", "relative_intensity": 0, "raman_active": false, "kinetic_energy": "F 66%, Ag 31%"}, {"frequency_cm-1": 158, "symmetry": "Ag", "relative_intensity": null, "raman_active": true, "kinetic_energy": "F 71%, Ag 29%"}, {"frequency_cm-1": 159, "symmetry": "Au (∥ b)", "relative_intensity": 11, "raman_active": false, "kinetic_energy": "F 71%, Ag 29%"}, {"frequency_cm-1": 166, "symmetry": "Bu (⊥ b)", "relative_intensity": 2, "raman_active": false, "kinetic_energy": "F 75%, Ag 22%"}, {"frequency_cm-1": 166, "symmetry": "Bg", "relative_intensity": null, "raman_active": true, "kinetic_energy": "F 94%"}, {"frequency_cm-1": 167, "symmetry": "Ag", "relative_intensity": null, "raman_active": true, "kinetic_energy": "F 86%"}, {"frequency_cm-1": 185, "symmetry": "Au (∥ b)", "relative_intensity": 0, "raman_active": false, "kinetic_energy": "F 88%"}, {"frequency_cm-1": 186, "symmetry": "Bu (⊥ b)", "relative_intensity": 2, "raman_active": false, "kinetic_energy": "F 86%"}, {"frequency_cm-1": 197, "symmetry": "Ag", "relative_intensity": null, "raman_active": true, "kinetic_energy": "F 75%, Ag 25%"}, {"frequency_cm-1": 201, "symmetry": "Au (∥ b)", "relative_intensity": 0, "raman_active": false, "kinetic_energy": "F 84%"}, {"frequency_cm-1": 206, "symmetry": "Ag", "relative_intensity": null, "raman_active": true, "kinetic_energy": "F 53%, Ag 47%"}, {"frequency_cm-1": 208, "symmetry": "Bu (⊥ b)", "relative_intensity": 0, "raman_active": false, "kinetic_energy": "F 99%"}, {"frequency_cm-1": 220, "symmetry": "Ag", "relative_intensity": null, "raman_active": true, "kinetic_energy": "F 90%"}, {"frequency_cm-1": 225, "symmetry": "Bg", "relative_intensity": null, "raman_active": true, "kinetic_energy": "F 84%, Ag 16%"}, {"frequency_cm-1": 227, "symmetry": "Ag", "relative_intensity": null, "raman_active": true, "kinetic_energy": "F 98%"}, {"frequency_cm-1": 239, "symmetry": "Bg", "relative_intensity": null, "raman_active": true, "kinetic_energy": "F 60%, Ag 40%", "motion": "stretches Ag–F"}, {"frequency_cm-1": 255, "symmetry": "Bu (⊥ b)", "relative_intensity": 14, "raman_active": false, "kinetic_energy": "F 77%, Ag 23%"}, {"frequency_cm-1": 270, "symmetry": "Au (∥ b)", "relative_intensity": 2, "raman_active": false, "kinetic_energy": "F 69%, Ag 31%", "motion": "stretches Ag–F"}, {"frequency_cm-1": 285, "symmetry": "Ag", "relative_intensity": null, "raman_active": true, "kinetic_energy": "F 83%, Ag 17%"}, {"frequency_cm-1": 286, "symmetry": "Bg", "relative_intensity": null, "raman_active": true, "kinetic_energy": "F 98%", "motion": "stretches Ag–F"}, {"frequency_cm-1": 317, "symmetry": "Bu (⊥ b)", "relative_intensity": 12, "raman_active": false, "kinetic_energy": "F 93%", "motion": "stretches Ag–F"}, {"frequency_cm-1": 353, "symmetry": "Ag", "relative_intensity": null, "raman_active": true, "kinetic_energy": "F 95%", "motion": "stretches Ag–F"}, {"frequency_cm-1": 357, "symmetry": "Au (∥ b)", "relative_intensity": 1, "raman_active": false, "kinetic_energy": "F 91%", "motion": "stretches Ag–F"}, {"frequency_cm-1": 392, "symmetry": "Bg", "relative_intensity": null, "raman_active": true, "kinetic_energy": "F 89%", "motion": "stretches Ag–F"}, {"frequency_cm-1": 396, "symmetry": "Bu (⊥ b)", "relative_intensity": 6, "raman_active": false, "kinetic_energy": "F 90%", "motion": "stretches Ag–F"}, {"frequency_cm-1": 405, "symmetry": "Bg", "relative_intensity": null, "raman_active": true, "kinetic_energy": "F 85%, Ag 15%", "motion": "stretches Ag–F"}, {"frequency_cm-1": 416, "symmetry": "Au (∥ b)", "relative_intensity": 13, "raman_active": false, "kinetic_energy": "F 84%, Ag 16%", "motion": "stretches Ag–F"}, {"frequency_cm-1": 426, "symmetry": "Ag", "relative_intensity": null, "raman_active": true, "kinetic_energy": "F 83%, Ag 17%", "motion": "stretches Ag–F"}, {"frequency_cm-1": 435, "symmetry": "Bu (⊥ b)", "relative_intensity": 14, "raman_active": false, "kinetic_energy": "F 85%, Ag 15%", "motion": "stretches Ag–F"}]}}, "structure": {"cell": {"a": 11.187, "c": 7.666}, "sites": [["Ag", "18h", 0.1249, 0.8751, 0.6556], ["Ba", "3a", 0, 0, 0], ["F", "18f", 0.2468, 0, 0], ["F", "18h", 0.0824, 0.9176, 0.3244]], "relaxed_in": "r²SCAN", "starting_structure": "a calculated one from the Alexandria database"}, "ground_state": {"method": "r²SCAN", "program": "dft", "energy_above_hull_meV_per_atom": 16, "magnetic_order": "antiferromagnetic"}, "notes_on_the_results": {"notes": ["In r²SCAN the gap is under 0.3 eV, so the crystal was relaxed again in PBEsol+U, with a U of 5 eV on Ag. These results are for that crystal, and the structure that is given is the one from which it began. The new cell is 0.4% smaller, with the space group C2/m, and its gap on the k-mesh is 0.51 eV. Any axes, sites and symmetries in these results are that group's.", "The mode at 112i cm⁻¹ would give the strongest line if its frequency were real. No line or strength counts as a value, since the structure is unstable.", "The Born charges, as means over directions and each element's atoms, are 1.68 for Ag, 3.19 for Ba and −1.11 for F. A line's dipole needn't follow from the mean Born charges, since their principal values run from 0.67 to 3.17 for Ag and from −4.41 to 3.95 for F.", "An imaginary frequency means that in PBEsol+U the crystal would distort along that vibration. Moving the atoms along the vibration at 295i cm⁻¹ would lower the space group to P-1.", "The remaining notes are on the crystal's structure and ground state.", "In r²SCAN, a gap as narrow as this crystal's is often half the real one, or less."]}, "run_times": {"this_property": ["PBEsol+U single point, 5 runs (19 atoms, spin-polarised): from 16 s (3×3×3 k-mesh, light settings) to 28 s (36 k-points) on 4 vCPUs (AMD EPYC), summing to 1.8 min.", "PBEsol+U single point, 2 runs (19 atoms, spin-polarised): 31 s (150 k-points) and 34 s (192 k-points) on 16 vCPUs (AMD EPYC).", "PBEsol+U search for the lowest filling of the orbitals, 2 runs (19 atoms, spin-polarised, light settings): 22 s (12 k-points) and 54 s (3×3×3 k-mesh) on 4 vCPUs (AMD EPYC).", "PBEsol+U relaxation, 2 runs (19 atoms, 80 k-points, spin-polarised): 46 s (10 steps) and 60 s (12 steps) on 16 vCPUs (AMD EPYC).", "PBEsol+U single point with band energies, 3 runs (19 atoms, 150 k-points, spin-polarised): from 40 s (bands at 35 k-points) to 67 s (bands at 150 k-points) on 16 vCPUs (AMD EPYC), summing to 2.6 min.", "PBEsol+U DFPT Γ-point phonons, permittivity and Born charges with their ground state (19 atoms, 150 k-points, further k-points of its own for the field's response, spin-polarised): 14 min on 16 vCPUs (AMD EPYC).", "Together these used 5.4 vCPU-hours."]}}